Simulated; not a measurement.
{"formula": "Nb2Co2GaSb", "space_group": "I-42d", "property": "refractive index and optical absorption", "method": {"name": "r²SCAN by independent particles, moved to HSE06's gap, without excitons, local fields, phonons or spin–orbit coupling", "program": "dft", "known_error": "In our tests on 54 crystals with direct gaps over 1.2 eV, it missed the refractive index measured below the gap by 3% on average, while Abbe numbers were about a quarter too high, and absorption near the edge was often only half the measured."}, "notes": ["If p, d or f levels of Sb form a band edge, spin–orbit coupling mixes them, which can brighten a weak or forbidden transition, though not one that parity forbids.", "The onsets share the error of HSE06's gap. In our tests on eight compounds of Cr, Fe, Co or Ni without moments, HSE06's gap was always wider than the measured one, by 0.5 to 2.3 eV, about as much as it lay above plain r²SCAN's.", "The remaining notes are on the crystal's structure and ground state.", "r²SCAN puts the magnetic metals Cr, Fe and Co too low in energy beside many of their compounds, so one that has been made can seem unstable, most of all where that element is among its competing phases.", "In an intermetallic compound, boride, carbide or silicide of a transition metal, the gap in r²SCAN can be too wide as well as too narrow."], "caution": "Some of these results are doubtful; see the notes after them.", "values": {"refractive_index_at_long_wavelengths": 4.52, "electronic_permittivity": 20.5, "refractive_index_at_589_nm": 6.44, "refractive_index_at_589_nm_by_polarisation": {"across c": 6.47, "along c": 6.39}, "birefringence_at_long_wavelengths": 0.008, "birefringence_at_589_nm": 0.076, "abbe_number": null, "onset_of_direct_absorption_at_1_per_μm_eV": 1.62, "onset_above_band_gap_eV": 0.36, "onset_of_direct_absorption_at_10_per_μm_eV": 1.96, "direct_absorption_at_589_nm_per_μm": 17, "efficiency_of_an_ideal_solar_cell_0.5_μm_thick_by_direct_absorption_percent": 24.7}, "structure": {"cell": {"a": 5.817, "c": 11.602}, "sites": [["Nb", "8c", 0, 0, 0.2428], ["Co", "8d", 0.2483, 0.25, 0.125], ["Ga", "4a", 0, 0, 0], ["Sb", "4b", 0, 0, 0.5]], "relaxed_in": "r²SCAN", "starting_structure": "a calculated one from the Open Quantum Materials Database"}, "ground_state": {"method": "r²SCAN", "program": "dft", "energy_above_hull_meV_per_atom": 15, "magnetic_order": "none"}, "notes_on_the_results": {"notes": ["Every transition is moved up by 0.27 eV, which makes the least direct gap 1.26 eV, as in HSE06. That is also its band gap.", "The transition across r²SCAN's least direct gap, at Γ, is weak: its Kane energy 2|p|²/m is 0.29 eV, as a mean over polarisations (0.43 across c and 0.00 along c). That is summed over the 2 transitions within about 0.03 eV of the lowest. The first transition at that point whose mean Kane energy is 1 eV or more lies 0.76 eV higher.", "Direct absorption that is under 1 per μm, but can still matter in a thick piece, begins at the least direct gap of 1.26 eV.", "The polarisations' onsets lie close together: their spread, from where one reaches 1 per μm to where all do, is 0.05 eV.", "Up to 8 eV, the mean ε₂, smoothed, has a peak of 57 at 2.7 eV.", "Light of 589 nm lies above the direct gap, so the index there is the real part of a complex one, which we haven't tested and which can change fast with the wavelength. The mean index rises by 1.7084 from 656 to 486 nm, for an Abbe number of 3.2, which doesn't count, since the crystal absorbs at or near those wavelengths.", "Sunlight (AM1.5G) offers 37.3 mA/cm² above the band gap of 1.26 eV, of which a film 500 nm thick on a mirror, with no reflection at its front, absorbs 28.2. With only the radiative loss of a perfect absorber with that gap, a film's efficiency would be 24.7%.", "The remaining notes are on the crystal's structure and ground state.", "The crystal lies 15 meV per atom above another structure of this formula, one from our own calculations in space group R3m."]}, "run_times": {"this_property": ["HSE06 single point with band energies (12 atoms, 75 k-points, bands at 6 k-points): 48 s on 16 vCPUs (AMD EPYC).", "r²SCAN single point with independent-particle optics, 2 runs (12 atoms, 200 k-points): 44 s (1 k-point for the optics, 57 empty bands) and 9.4 min (81 empty bands) on 4 vCPUs (AMD EPYC).", "Together these used 53 vCPU-minutes."]}}